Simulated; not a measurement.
{"what": "Modifying a surface, as before an etch: added O, on bare Ir(100)", "coverage": "1 O atom in the cell, which is 0.9 per nm², or 1/16 for each (1×1) cell of the unreconstructed face", "series": "The coverage changes, through 1, 4, 8, 12, 16, 24 and 32 in the cell.", "method": "Plane-wave PAW DFT in our DFT code, with a smooth cutoff centred on 570 eV, a Γ-centred 3×3 mesh, a dipole correction, and Gaussian smearing of 0.2 eV, extrapolated to zero. Slabs and gases were relaxed in r²SCAN+rVV10. RPBE and rev-vdW-DF2 are single points on the r²SCAN+rVV10 structures and lattice, and of those only rev-vdW-DF2 has dispersion. The cell keeps the untreated lattice, so a modified layer can be strained. Energies have no zero-point, thermal or spin–orbit terms, and none is a barrier. Each slab's energy had a search for lower electronic states, spin-polarised ones included. Each gas is the lowest of a few shapes, in each functional's own lowest spin, which needn't be the measured ground state.", "starting_surface": "Ir₈₀, over 117.6 Å². The slab was cut from the bulk crystal, with 5 atomic layers. The lowest 2 are held at the bulk's places. It lacks any reconstruction that needs a larger cell or another number of atoms, which the real clean face can have.", "search": "Basin hopping with short anneals, on the learned potentials PET-MAD-XS and PET-MAD-S (1.6), which have no spin, tried 6,131 structures, with the added atoms on the surface, in its bonds and beneath it. The lowest structures with other added elements were also tried here, first on a learned potential. The surface's own atoms could move, but none was added or lost. A structure didn't count if a molecule had come off, if two like added atoms had bonded, if one lay among the held atoms, or if it stood over 6 Å above the starting top. DFT calculated 9 of them and relaxed 2, with PET-MAD-S choosing the optimiser's steps. DFT ranked them without spin, apart from the few that had a search for lower states. The lowest in this cell needn't be the real surface's form, nor one that it can reach.", "known_errors": "This kind's check against measurements passed for structures, and missed for energies and levels. In r²SCAN+rVV10, 25 bond lengths of adatoms on metals, Si and Ge were off by a mean 1.3% (0.03 Å), and the commonest site was right in all 30 layers, though for I on Ni(100) the lowest structure was a rebuilt one, and not the measured overlayer. It overbound H, O, Cl and I on metals by a mean 12% of the bond to the free atom (0.41 eV in 14 cases, against a mark of 8%), and by 28% in the four with a halogen. On those 14, rev-vdW-DF2 erred by 12% and RPBE by 5%. They take the lowest calculated coverage, which can be below the measured one. In r²SCAN+rVV10, eight changes of a work function, ionisation energy or electron affinity were off by a mean 38% (0.51 eV, against a mark of 25%), and 11 of 12 measured signs were right. The largest error was 87% (2.6 eV), for O on diamond, where the search found a rebuilt layer that the real surface needn't have. Against nine measured enthalpies of reactions among main-group gases, the bare electronic energies were off by a mean 2% (0.16 eV) in r²SCAN+rVV10, 8% in RPBE, 5% in rev-vdW-DF2 and 2% in HSE06. Against four of tungsten's fluorides, which also lack spin–orbit coupling, r²SCAN+rVV10 overbound by a mean 7% (0.9 eV). Removal energies haven't been checked against measurements, and aren't etch rates. They can jump by several eV between coverages, with how well the hole heals. Of about 1,600 whose remaining atoms another calculation also reached, a fifth were over 10% lower with the rest in its lowest known form. RPBE's removal energies can be far below the others'. In one test each on Si, TiN and HfO₂, relaxing the slabs in RPBE at its own volume raised them by 1, 5 and 19% (up to 0.65 eV), which closed under a fifth of that difference. A second search, twice as hard and from another seed, ended over 0.05 eV a cell above or below the first in 3 of 78 plain overlayers, and in 33 of 76 rebuilt layers. Those 33 differed by a median 3% of the mean reaction energy (0.04 eV), and four by over 10%. On the same structures and one k-point, VASP differed from our DFT code by a mean 0.7% in both 173 reaction energies (0.01 eV) and 100 removal energies (0.03 eV).", "lowest_structure_in_r²SCAN+rVV10": "The added atoms lie on the surface, and break none of its back bonds.", "reaction_energies_eV (negative is downhill)": [{"reaction": "1/2 O₂(g) → O(surface)", "mean_from_the_starting_surface": {"r²SCAN+rVV10": -2.13, "RPBE": -1.64, "rev-vdW-DF2": -2.06}, "methods_on_its_sign": "they agree"}, {"reaction": "O(g) → O(surface)", "mean_from_the_starting_surface": {"r²SCAN+rVV10": -4.96, "RPBE": -4.53, "rev-vdW-DF2": -5.14}, "methods_on_its_sign": "they agree"}, {"reaction": "H₂O(g) → O(surface) + H₂(g)", "mean_from_the_starting_surface": {"r²SCAN+rVV10": 0.35, "RPBE": 0.72, "rev-vdW-DF2": 0.37}, "methods_on_its_sign": "they agree"}], "taking_off_an_atom": {"about": "The energy to take one atom of the surface into the gas, alone or with ligands from within 5 Å. PET-MAD-S ranked up to 12 unlike atoms that have enough within that reach, mostly with only their own and the nearest others, and DFT relaxed what the easiest of those left behind. That had no further search, so each value is an upper bound on its reaction's energy in this cell. A lone atom was taken from a modified site. Bonds and moves are net changes, since a like atom can drop into the hole. Only these products were tried.", "from_this_surface": [{"leaves_as": "Ir(g)", "its_unpaired_electrons_in_r²SCAN+rVV10": 3, "energy_eV": {"r²SCAN+rVV10": 8.76, "RPBE": 7.27, "rev-vdW-DF2": 8.79}, "methods_on_the_sign": "they agree", "bonds_cut": {"Ir–Ir": 8, "Ir–O": 1}, "atoms_tried": 1, "largest_move_of_the_rest_Å": 1.02, "with_the_rest_in_its_lowest_known_form": {"about": "Another calculation reached a lower structure of the remaining atoms, by taking IrO₃ off the surface with added O (4 in the cell). Getting there from this one may take several hops, which weren't calculated.", "energy_eV": {"r²SCAN+rVV10": 8.31, "RPBE": 7.08, "rev-vdW-DF2": 8.43}}}], "from_the_starting_surface": [{"leaves_as": "Ir(g)", "its_unpaired_electrons_in_r²SCAN+rVV10": 3, "energy_eV": {"r²SCAN+rVV10": 8.32, "RPBE": 7.08, "rev-vdW-DF2": 8.44}, "methods_on_the_sign": "they agree", "bonds_cut": {"Ir–Ir": 8}, "atoms_tried": 1, "largest_move_of_the_rest_Å": 0.06}]}, "the_modified_layer": {"about": "All in r²SCAN+rVV10, as means over each group. For the surface's own atoms, two numbers are the values before and after the modification. Bonds are judged by distance. A back bond joins two of the starting surface's atoms, other than H and terminal groups, and counts as broken once it's 25% longer or another atom has gone into it. ICOHP (more negative for a stronger covalent bond, and not a bond energy) and the bond order ICOBI come from our DFT code's own, still provisional projection, and compare only between bonds of the same elements. Bader's charges are left out where their basins are in doubt. Löwdin's depend on the projection, and show only trends.", "added_atoms": [{"atoms": "1 O, bonded to 2 Ir", "height_over_those_Å": 1.25, "Bader_charge_e": -0.78, "Löwdin_charge_e": -0.6, "O–Ir": {"length_Å": 1.91, "ICOHP_eV": -4.9, "ICOBI": 0.63}}], "lowest_and_highest_added_atom_over_the_starting_top_Å": [1.37, 1.37], "mean_distance_to_the_nearest_like_added_atom_Å": {"O": 10.84}, "the_surface's_atoms": [{"atoms": "2 Ir, bonded to 1 O of the added atoms", "rise_Å": 0.12, "Bader_charge_e": [-0.06, 0.32], "change_of_Löwdin_charge_e": 0.28, "back_bonds_an_atom": {"before": 8.0, "kept": 8.0}, "kept_back_bonds": {"to": "Ir", "length_Å": [2.673, 2.73], "ICOHP_eV": [-1.62, -1.39], "ICOBI": [0.297, 0.261]}}], "broken_back_bonds_in_the_cell": 0}, "levels_eV": {"work_function_before_and_after": {"r²SCAN+rVV10": [5.73, 5.8], "RPBE": [5.4, 5.47], "rev-vdW-DF2": [5.8, 5.87]}, "its_change": {"r²SCAN+rVV10": 0.07, "RPBE": 0.07, "rev-vdW-DF2": 0.07}}, "other_structures": {"others_that_r²SCAN+rVV10_relaxed_to_within_0.01_to_0.2_eV_a_cell": 0, "some_with_other_sites_or_bonds (which needn't be the next lowest)": [{"r²SCAN+rVV10_energy_above_this_one_eV_a_cell": 0.26, "added_atoms": "1 O bonded to 2 Ir. Broken bonds of the surface's own: 8. New ones: 8."}]}, "structure": {"about": "Relaxed in r²SCAN+rVV10, in Cartesian Å, and without its 32 deepest atoms.", "cell": [[10.844, 0.0, 0.0], [0.0, 10.844, 0.0], [0.0, 0.0, 27.0]], "added": ["O 8.13 6.77 10.95"], "others": ["Ir 6.69 6.78 9.70", "Ir 9.58 6.78 9.70", "Ir 1.36 4.06 9.58", "Ir 4.06 4.06 9.58", "Ir 1.36 9.50 9.58", "Ir 4.06 9.50 9.58", "Ir 6.77 9.53 9.58", "Ir 9.50 9.53 9.58", "Ir 6.77 4.02 9.58", "Ir 9.50 4.02 9.58", "Ir 1.36 6.78 9.58", "Ir 4.06 6.78 9.58", "Ir 1.35 1.36 9.57", "Ir 4.07 1.36 9.57", "Ir 6.78 1.36 9.57", "Ir 9.49 1.36 9.57", "Ir 8.13 5.41 7.79", "Ir 8.13 8.14 7.79", "Ir 5.43 8.12 7.79", "Ir 10.83 8.12 7.79", "Ir 5.43 5.43 7.79", "Ir 10.83 5.43 7.79", "Ir 2.71 8.14 7.77", "Ir 2.71 5.42 7.77", "Ir 2.71 2.71 7.77", "Ir 2.71 10.84 7.77", "Ir 8.13 0.00 7.76", "Ir 8.13 2.71 7.76", "Ir 5.41 2.71 7.76", "Ir 0.01 2.71 7.76", "Ir 5.41 10.84 7.76", "Ir 0.01 10.84 7.76", "Ir 9.49 6.78 5.84", "Ir 6.78 6.78 5.84", "Ir 6.78 4.07 5.84", "Ir 9.49 4.07 5.84", "Ir 6.78 9.48 5.84", "Ir 9.49 9.48 5.84", "Ir 4.07 6.78 5.83", "Ir 1.36 6.78 5.83", "Ir 4.07 1.36 5.83", "Ir 1.35 1.36 5.83", "Ir 6.78 1.36 5.83", "Ir 9.49 1.36 5.83", "Ir 4.06 4.06 5.82", "Ir 1.36 4.07 5.82", "Ir 4.06 9.49 5.82", "Ir 1.36 9.49 5.82"]}, "run_times": ["r²SCAN+rVV10 relaxation of the starting surface in our DFT code, with other functionals' single points (80 atoms): 6,289 s on 16 vCPUs (Intel Xeon).", "r²SCAN+rVV10 relaxations of a gas in our DFT code, with other functionals' single points, 5 runs (1 to 3 atoms): 29 to 1,211 s each on 8 vCPUs (AMD EPYC).", "r²SCAN+rVV10 relaxations with the treatment undone, in our DFT code (80 atoms): 222 s on 32 vCPUs (AMD EPYC).", "r²SCAN+rVV10 relaxations of the surfaces that products leave behind, in our DFT code, with other functionals' single points, 2 runs (79 to 80 atoms): 1,285 to 1,375 s each on 32 vCPUs (Intel Xeon).", "basin hopping on the learned potentials PET-MAD-XS and PET-MAD-S (1.6), 2 runs (81 atoms): 744 to 980 s each on 16 vCPUs (AMD EPYC).", "r²SCAN+rVV10 relaxations of a coverage's candidates in our DFT code, with other functionals' single points (81 atoms): 2,969 s on 32 vCPUs (Intel Xeon).", "relaxations with a learned potential, and not DFT (81 atoms): 1 s on one shared H100."]}